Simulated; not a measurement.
{"formula": "TlDySe2", "space_group": "R-3m", "property": "point defect", "of": {"defect": "Se on Tl's site"}, "method": {"name": "HSE06 supercell at one k-point, with the atoms held where r²SCAN+rVV10 left them after a search in PBEsol, and corrected for its size", "program": "VASP 6.6.1, with our DFT code for the band gap and the permittivities, our DFT code for the step to the valence-band top, and pydefect 0.10.1 for the correction", "known_error": "This sort of defect wasn't checked systematically, but donors' levels deeper than 0.1 eV were 0.3 eV from measured ones on average, and anion vacancies' 0.5 eV. Any check of this hybrid's levels against measurement, here or in the notes, used r²SCAN's step from the supercell's highest filled level to the valence-band top. None was repeated with the hybrid's own step, which is used here. That step is calculated in our DFT code, and is taken to be the same in VASP."}, "notes": ["Charges from +3 to −3 were calculated, in a supercell of 48 atoms whose images lie 11.5 Å apart. There, at one mean-value k-point, away from Γ, VASP relaxed 29 defect structures with PBEsol, and then, with r²SCAN+rVV10, the best at each charge that the defect held. A relaxation stops, often at its first step in the second functional, once it is predicted to gain under 4 meV more in the first or 8 meV in the second, and that gain is counted. One that runs out of steps may have up to 50 meV left. The size correction (after Kumagai and Oba) uses a static permittivity of 19 to 25 by axis.", "Only the nearest neighbours are listed, so longer bonds may be left out.", "A shallow level's depth isn't the hybrid's own, since the model takes its mass and permittivity from the study in r²SCAN.", "The remaining notes are on the crystal's structure and ground state.", "Dy is calculated as trivalent, with its 4f electrons held in the core, so their moment and levels are left out. Its PAW file is pslibrary's, regenerated with an added f projector that was set by agreement with VASP.", "The gap in r²SCAN+rVV10 is typically 20 to 30% too narrow, by our tests.", "The ground state's values with spin–orbit coupling are our DFT code's without it, plus the changes that VASP finds in r²SCAN, since our DFT code can't add it with our PAW files that hold 4f electrons in the core."], "structure": {"cell": {"a": 4.127, "c": 23.085}, "sites": [["Tl", "3a", 0, 0, 0], ["Dy", "3b", 0, 0, 0.5], ["Se", "6c", 0, 0, 0.2353]], "relaxed_in": "r²SCAN+rVV10", "starting_structure": "a calculated one from the Materials Project"}, "values": {"host_band_gap_eV": 1.7, "stable_charges": [0, -1, -3], "transition_levels": [{"charges": "0/-1", "above_valence_band_eV": 0.0, "below_conduction_band_eV": 1.7, "kind": "shallow acceptor"}, {"charges": "-1/-3", "above_valence_band_eV": 1.05, "below_conduction_band_eV": 0.65}]}, "ground_state": {"method": "r²SCAN+rVV10", "program": "our DFT code", "energy_above_hull_meV_per_atom": 0, "magnetic_order_without_4f_moments": "none"}, "notes_on_the_results": {"notes": ["VASP then ran HSE06 on four of the defect's structures and on the perfect cell, with the atoms held. Those are the states that were stable in r²SCAN or might become so, and the hybrid hasn't tested any other charge. The valence-band top is the perfect cell's highest level, moved by HSE06's own step from its k-point to the true top, and the gap of 1.7 eV is HSE06's by our DFT code. These values leave out spin–orbit coupling, which narrows the ground state's gap by 0.09 eV. The 4f electrons of Dy are held in the core, so any band edge, level or trapping that they would bring is left out. The step from the perfect cell's highest filled level to the valence-band top is 0.71 eV, by two HSE06 runs in our DFT code on r²SCAN+rVV10's structures: the perfect supercell at its one k-point, and the crystal's own cell on a k-mesh. Having only one k-point shifts that level, usually downwards through the exact exchange, and counting the step from it cancels that error.", "As the Fermi level rises through the gap, the defect's charge goes from 0 to −1, then −3. (0/−1) is shallow: no deeper state of its hole was found, and a hydrogen-like model with a calculated band mass of 0.27 free-electron masses binds it by under 0.01 eV. (−1/−3) lies 1.05 eV above the valence-band top and 0.65 eV below the conduction-band bottom. It takes more than one electron at once (negative U), and there the charge −2 lies 0.11 eV higher. No positive state was found to be stable in the gap.", "Counting from the valence-band top, the study from r²SCAN+rVV10's energies, in the same gap, has (0/−1) shallow, under 0.01 eV from the valence-band top by a hydrogen-like model; (−1/−3) at 1.00 eV.", "At a charge of −1, it has 2 Se at 2.50 to 2.89 Å and 1 Tl at 2.89 Å, where Tl had 6 Se at 3.29 Å (of which 4 Se are now 3.74 to 4.66 Å away), and lies 1.7 Å off the site. At a charge of −3, it has 2 Tl at 2.86 Å, 1 Dy at 2.86 Å and 3 Se at 3.12 to 3.29 Å, where Tl had 6 Se at 3.29 Å (of which 3 Se are now 4.08 to 4.34 Å away), and lies 1.5 Å off the site."]}, "run_times": {"this_property": ["Our DFT code, r²SCAN single point, 2 runs (4 atoms): 5 s (100 k-points) and 6 s (392 k-points) on 4 vCPUs (AMD EPYC).", "Our DFT code, r²SCAN single point with band energies, 4 runs (4 atoms): from 5 s (100 k-points, bands at 26 k-points) to 7 s (196 k-points, bands at 4 k-points) on 4 vCPUs, summing to 23 s.", "Our DFT code, HSE06 single point with band energies (4 atoms, 196 k-points, bands at 3 k-points): 51 s on 16 vCPUs (Intel Xeon).", "Our DFT code, r²SCAN DFPT Γ-point phonons, permittivity and Born charges with their ground state (4 atoms, 196 k-points, 256-point k-mesh for the field's response in a reduced basis, 2,376-point k-mesh for the sum of the electric susceptibility): 2.6 min on 16 vCPUs (Intel Xeon).", "pydefect, finite-size charge corrections, 37 runs: 2 to 4 s each on 4 vCPUs, summing to 84 s.", "Our DFT code, HSE06 single point of the perfect supercell for the step to the valence-band top (48 atoms, 1 k-point): 27 s on 16 vCPUs (Intel Xeon).", "Our DFT code, HSE06 single point with band edges for the step to the valence-band top (4 atoms, 196 k-points): 14 s on 16 vCPUs (Intel Xeon).", "Its runs, timed or not, include those on the perfect crystal, and the semilocal search for the defect's structures."]}}